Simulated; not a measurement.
{"property": "adsorption energy", "adsorbate": "AcOH", "adsorbate_name": "acetic acid", "adsorbate_formula": "C2H4O2", "surface": "bare amorphous InGaZnO₄", "definition": "The energy of the slab with one adsorbate, less those of the relaxed clean slab and the free adsorbate, so that a negative one means binding. It has no zero-point, thermal or spin–orbit term.", "method": "Plane-wave PAW DFT, with a dipole correction and Gaussian smearing of 0.01 eV, extrapolated to none. r²SCAN+rVV10 relaxed the slabs at a cutoff of 570 eV with the Γ point. rev-vdW-DF2, RPBE-D3, HSE06-D3 and ωB97M-V are self-consistent single points on those structures, at 510 eV (570 for ωB97M-V). D3 is the dftd3 library's, with zero damping for RPBE and Becke–Johnson damping for HSE06. The free adsorbate is in a box, at Γ. The DFT code's cutoffs are the middle of a smooth edge, and its single points have its search for lower electronic states. The slab's runs have no spin, and that with the adsorbate was tested for a magnetic state.", "slab": "The slab was cut from a glass that the learned potential PET-MAD-S 1.6 quenched from the melt, and that r²SCAN+rVV10 relaxed to zero stress. Its lower part is held, and carries three split water molecules. That potential placed the water, and annealed the slab, and r²SCAN+rVV10 then chose among several forms. Its cell has 51 O, 12 Zn, 12 In, 12 Ga and 6 H, and one adsorbate on one side, which is 0.86 per nm².", "search": "The learned potential PET-MAD with D3 and another learned potential proposed poses from 240 starts and 48 further moves. DFT took a few steps in 13 trials, and went on to relax 7. The search was for the whole molecule, and didn't look for its reactions, whose products may lie much lower. Starts were put in contact, so a barrier may lie between the gas and a structure here.", "known_errors": "Against 25 measured energies of small molecules on bare MgO, TiO₂ and ZnO, r²SCAN+rVV10 passed our check. It missed them by 0.12 eV on average (20% of their mean), always binding too strongly, and changes between like cases by 0.08 eV (23%). The other methods' errors in the energies were 9% in rev-vdW-DF2, 17% in RPBE-D3, 24% in HSE06-D3 and 19% in ωB97M-V. None of those faces was a glass, so this case counts as unchecked. In 76 adsorptions of molecules on silicon and, less often, its oxide and nitride, mostly weak ones, the mean differences from our values corrected to CCSD(T) were 8% (0.05 eV) for r²SCAN+rVV10, 10% for rev-vdW-DF2, 12% for ωB97M-V, 15% for RPBE-D3 and 17% for HSE06-D3. In 70 random cases, two searches that were at least as thorough as this one differed by over 0.05 eV in five (by up to 1.2 eV, or about 50%), and in a sixth only one of them found a minimum with the molecule whole. So a lower structure is missed in a few per cent or more. In 25 cases, 1.3 to 2 times the area moved the energy by 0.02 eV on average (1%), and 0.19 at most. In 27 cases on nine crystalline faces, a slab half as thick again moved it by 0.01 eV on average (1%) and 0.08 at most, but on rutile TiO₂(110) the thickness moved it by up to 0.3 eV (12%). ", "notes": ["This is one patch of 1.2 nm² of one glass, whose sites differ from each other and from other patches'."], "adsorption_energy_eV": {"r²SCAN+rVV10": -1.77, "rev-vdW-DF2": -1.51, "RPBE-D3": -1.35, "HSE06-D3": -1.71, "ωB97M-V": -1.7}, "agreement": "The 5 functionals agree on the sign. They span 0.42 eV, or 24% of r²SCAN+rVV10's value.", "lower_product_from_another_start": {"about": "So in r²SCAN+rVV10 the whole adsorbate is at best metastable. The barrier to this wasn't calculated and may be high, and other products may lie lower.", "binding": "It is split into C2H3O2 (bonded to the surface's In and Zn) and H (bonded to the surface's O). Within the adsorbate 1 O–H bond opened.", "energy_from_the_same_zero_eV": {"r²SCAN+rVV10": -2.43, "rev-vdW-DF2": -2.0, "RPBE-D3": -1.86, "HSE06-D3": -2.27, "ωB97M-V": -2.5}}, "log10_of_the_desorption_rate_per_s": {"about": "Only an estimate, which takes the binding energy for the barrier. Its prefactor of 1e16 per second is assumed, and could be off by two or three powers of ten. Each 0.1 eV of error in the energy is about another, and r²SCAN+rVV10 mostly binds too strongly, so the true rate is probably higher, and may lie outside the range. A reaction may come first.", "150 °C": {"r²SCAN+rVV10": -5, "range_over_the_functionals": [-5, 0]}, "300 °C": {"r²SCAN+rVV10": 0, "range_over_the_functionals": [0, 4]}}, "in_r²SCAN+rVV10": {"geometry": {"about": "A bond here is a distance within 0.4 Å of the sum of two covalent radii, or 0.3 Å with H.", "binding": "1 of its O is bonded to 1 Zn of the surface. It donates 1 hydrogen bond.", "bonds_to_the_surface": {"adsorbate O (which had bonds to 1 C) to surface Zn (which had bonds to 3 O)": {"ang": [1.99], "bond_index_ICOBI": [0.19]}}, "hydrogen_bonds_ang": [{"adsorbate O–H···O": 1.38}], "height_of_its_lowest_O_over_the_outermost_O_ang": 0.24, "its_most_changed_bonds_free_and_adsorbed_ang": {"O–H": [[0.968, 1.09]], "C–O": [[1.356, 1.281], [1.203, 1.257]], "C–H": [[1.09, 1.095], [1.091, 1.087], [1.085, 1.087]]}, "largest_move_in_the_slab_but_for_H_ang": {"Zn": 0.32}, "shortest_distance_to_its_periodic_images_ang": 7.86}, "parts_of_the_energy_eV": {"straining_the_slab": 0.34, "straining_the_adsorbate": 0.62, "joining_the_two_in_those_shapes": -2.73}, "rVV10's_term_within_the_whole_eV": -0.25, "bader_charges_e": {"net_on_the_adsorbate's_atoms": 0.0, "at_its_closest_bonds_before_and_after": {"adsorbate O (which had bonds to 1 C)": [-1.23, -1.27], "surface Zn (which had bonds to 3 O)": [1.28, 1.34]}}, "dipole_of_the_free_adsorbate_debye": 1.77, "shift_of_the_vacuum_level_on_adsorption_eV": -0.52, "other_relaxed_structures": [{"binding": "1 of its O is bonded to 1 Ga of the surface. It donates 1 hydrogen bond.", "closest_bonds": ["adsorbate O (which had bonds to 1 C) to surface Ga (which had bonds to 4 O), 2.02 Å"], "energy_from_the_same_zero_eV": -1.68}], "structure": {"about": "In Å, from the slab's nearest atom, with z along the outward normal.", "cell_ang": [[10.829, 0.0, 0.0], [0.318, 10.751, 0.0], [0.0, 0.0, 32.0]], "adsorbate": ["C -3.25 -3.02 1.64", "C -1.98 -2.55 0.99", "O -1.33 -3.32 0.24", "O -1.65 -1.34 1.23", "H -3.39 -2.53 2.60", "H -3.26 -4.10 1.72", "H -4.08 -2.71 0.99", "H -0.88 -0.86 0.63"], "nearest_atoms_of_the_slab": ["O 0.00 0.00 0.00", "Zn -2.11 -3.57 -1.57", "O -1.87 -1.71 -1.99", "Ga -0.52 1.29 -1.16", "In 1.54 -0.70 -1.14", "O -0.86 -4.90 -2.41", "O -3.99 -3.81 -2.03", "O -4.09 -6.56 -0.27", "O -2.40 1.25 -1.46", "Zn 1.12 -4.09 -2.29", "O 0.95 -2.24 -2.33", "Ga -2.99 -0.29 -2.31", "Zn 0.10 -6.42 -1.43", "O -4.72 -0.81 -2.33"]}}, "orbital_levels_from_the_vacuum_eV": {"about": "A thin slab's edges differ from a thick crystal's, and may be those of either face. An empty level within 1.2 eV of the vacuum is left out.", "r²SCAN+rVV10": {"clean_slab_over_the_whole_zone": {"highest_filled": -7.22, "lowest_empty": -5.28}, "free_adsorbate": {"highest_filled": -6.82}, "with_the_adsorbate_on_the_mesh": {"highest_filled": -6.81, "lowest_empty": -4.77, "shares_of_those_on_the_adsorbate": [0.0, 0.01]}}, "HSE06": {"clean_slab_over_the_whole_zone": {"highest_filled": -8.01, "lowest_empty": -4.99}, "free_adsorbate": {"highest_filled": -7.8}, "with_the_adsorbate_on_the_mesh": {"highest_filled": -7.66, "lowest_empty": -4.46, "shares_of_those_on_the_adsorbate": [0.0, 0.01]}}}, "runs_below": "They are those on the slab with its adsorbate, and any that ran out of memory. The references' had like inputs, and are left out with their warnings. The first steps were stopped after six on purpose, which the DFT code can call a failure.", "run_times": ["relaxations with a learned potential, and not DFT (101 atoms): 44 s on one shared H100.", "search for poses with the learned potential PET-MAD-S 1.6.0 and D3 (101 atoms): 643 s on 16 vCPUs (Intel Xeon).", "r²SCAN+rVV10 first steps from several poses in the DFT code, 4 runs (101 atoms): 214 to 400 s each on 8 vCPUs (AMD EPYC).", "r²SCAN+rVV10 relaxation, 7 runs (101 atoms): 82 to 492 s each on 8 vCPUs (AMD EPYC).", "r²SCAN+rVV10 single point, 3 runs (101 atoms): 127 to 266 s each on 8 vCPUs (AMD EPYC).", "rev-vdW-DF2 and RPBE single points, 2 runs (101 atoms): 56 to 57 s each on 8 vCPUs (AMD EPYC).", "HSE06 single point, 2 runs (101 atoms): 13 to 15 s each on one H200.", "ωB97M-V single point, 2 runs (101 atoms): 17 to 21 s each on one H200."]}